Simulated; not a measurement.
{"film": "NbSi2", "face": "NbSi₂(10-12)", "precursor": "Nb(N(CH3)2)5", "co_reactants": ["SiH4"], "about": "A calculated cycle of thermal atomic layer deposition (ALD), in growth on one face of the film itself, so it says nothing of nucleation on another material. Its values are calculated, and use a measurement only where they say so. The precursor and the process may never have been tried, and volatility wasn't calculated. * marks an adsorbed species, (g) a gas and (s) a solid. Formulas show which atoms are joined, and no multiple bonds.", "caveat": "In rev-vdW-DF2's tests of this slab with Cl, CO and an adatom, a finer k-mesh than the energies' moved an energy of adsorption by up to 0.006 eV (0.5%), a wider cell (where the site was the same) by 0.01 eV (1.0%), and more held layers by 0.03 eV (2.5%), where the percentages are of those energies' mean size.", "series": ["Thermal ALD on NbSi₂(10-12) with SiH4, in which the metal's precursor changes", "Thermal ALD on NbSi₂(10-12) from Nb(N(CH3)2)5, in which the co-reactant changes", "Thermal ALD from Nb(N(CH3)2)5 and SiH4, in which the film or its face changes"], "method": {"slab": "The slab was cut from the crystal at rev-vdW-DF2's lattice (a = 4.810, c = 6.607 Å), and is 7.6 Å thick, with its lowest 52% of atoms held and Si outermost. In rev-vdW-DF2 it had the lowest surface energy, by only 1 to 3%, of 24 endings of 6 low-index faces that aren't polar, each in its smallest cell, at chemical potentials midway between those of the film's equilibria with its two neighbouring solids.", "dft": "Plane-wave PAW DFT in our DFT code. Each adsorbed fragment and each step was calculated alone on a slab about 11 to 14 Å wide. Learned potentials proposed poses and paths, and rev-vdW-DF2 gave the structures and the adsorbates' harmonic vibrations. r²SCAN+rVV10, optB88-vdW and RPBE are single points on those. optB88-vdW is close kin to rev-vdW-DF2, so their agreement shows little. RPBE has no dispersion, and can leave a molecule unbound on those structures, which acts as a false barrier to its landing, so its kinetics means little for bulky precursors.", "network": "The steps were listed by rule: the loss of each ligand, the scissions of small fragments, chosen transfers of H and of ligands, and the ways to volatile products. A step outside that list may be faster. A metal complex or silane that any of our cycles doses is taken only in the pose in which it lands, even where a step makes it on the face. Some have a form that is lower by 0.2 to about 2 eV, so such a step can be far too slow. A larger ligand breaks down only by the one or two routes that a rough search with the learned potential PET-MAD found easiest, and takes H in one order. That choice matters: for one Ru precursor, adding other cycles' carbon fragments cut the growth 7 to 600 times, and the precursor's own deposition thousands of times.", "rates": "Harmonic transition-state theory, on the adsorbates' own modes less a saddle's lowest, with those under 50 cm⁻¹ raised to that, and ideal gases with their full entropy. There's no tunnelling, and equivalent paths count once. Diffusion and a molecule's landing in its adsorbed state are assumed to have no barrier. An atom joins or leaves a solid, with no barrier, as a bare adatom. On a flat face a lone one usually lies well above the solid, so the last ligand may leave more easily at a real step or island. A metal atom can also do so with one of the face's O, as at a kink, and in a further run with one halogen. Either can give etching, which may or may not be real. Where DFT's layers of a compound film's own elements, or of Al or Zn, gather into islands, atoms also pass straight between those and the solids, which can speed etching as well as growth, though a step's values are a lone adatom's. Other atoms first have to leave theirs.", "simulation": "Our own mean-field rate equations, with 15 sites a nm² and nothing fitted to measurements, ran from the clean face for up to 100 cycles. Residues can go on building up for thousands, so even a growth that isn't marked as still changing may later fall, or stop. By-products never return, one with a metal, Si or B but no C or H leaves no faster than its vapour pressure in that functional allows (where it isn't also a reactant, and the calculated solids and 100 Pa of O2 can make it up; RPBE's is often many powers of ten above the others', and can give false etching), and the face keeps its structure. In a cycle, residues stay on top and block the face, and a solid that their chemical potentials favour is only noted. The precursor was also run by itself, on the steps that all its cycles on this face share, and once more with its metal's carbides, nitrides, oxides and phosphides free to grow and one atomic layer of the film within reach. Any carbon of its own can also become graphite, with no barrier, in a third such run, and in no other. In those three its own O, and its N except on a nitride, are crowded as its other fragments are. No other solid has a surface of its own, so the model can miss the growth of an oxide that ends a real window. The cycles ended sooner only where they repeated exactly, or were very slow to integrate. Any others are marked as still changing if their deposit varied by over 5% plus 0.005 atoms a nm² in the last 30, unless they swing. A swing's mean can depend on the time steps. The metal and each calculated compound of the film's two elements can grow, with no barrier to nucleation or to mixing, though a bare metal atom reaches a compound only through its pure solid, and one atomic layer of the earlier film can react in each cycle, or in the whole of a reactant's run by itself. Many windows rest on that depth. Si or B that nothing takes up stays adsorbed, so its dose limits itself by assumption. Bare foreign adatoms that are under 1e-20 a site name no solid, unless the face also holds islands of them, or bare carbon chains.", "crowding": "A fragment's binding weakens as in DFT's layers of it, or of one with the same two or more atoms other than H, and steeply beyond the densest, which a small cell can make too sharp for a large ligand. Any other, and NH3, is raised by the layer's spreading pressure times its van der Waals footprint, and if it's volatile by at most its binding. Any attraction in DFT's layers is left out, unless single atoms gather into islands. A gas with a calculated vapour pressure counts as volatile above 1e-4 Pa, a sharp switch that can itself start or stop the growth. Only this cycle's own layers lend their curves, so another cycle on this face may crowd the same fragment differently. A molecule that may lie on top of the layer takes almost no room, so one that evaporates slowly can pile up past a layer. A metal complex's saddle is raised as its reactants are, and any other by the mean of its two sides. There are no hydrogen bonds between unlike species, so NH3 and H2O are hindered too much. In 5678 of our rev-vdW-DF2 calculations of a fragment or a saddle in a layer of another, made after this rule was chosen, the mean rise was 0.52 eV, and 0.80 eV by this rule, whose mean error was 0.50 eV (77% of the rises' mean size). 40% of those layers were of O, CO, Cl or F, and 75% on pure metals. A full layer can jam, since a step's products need their whole size in it, which can give a false lack of growth. Growth can be very sensitive to those sizes: making one residue 7% smaller cut one cycle's a hundredfold, and giving fragments that differ only in H their own sizes, in place of one, moved some onsets by over 200 K, in several functionals alike. The model also assumes that H crowds only H, that bare metal atoms crowd only each other, that a co-reactant's own O, N, halogen, Si, B, Al or Zn species crowd only each other (but for O beside a halide or oxide precursor), and that all the rest crowd each other. In DFT's layers those groups do crowd each other. The assumption stands in for a real layer's defects and for reactions on top of it, so the groups' amounts can add up to more than a real face holds. One further run has a single group. Where a layer was calculated in two cells, and its lone fragment binds more strongly in the wider one than in the narrower, that gain is left out, as is any smaller repulsion."}, "checks_against_measurements": ["This model missed our pass mark against published processes (70% of each outcome right, and temperatures within 50 K, better than guessing their median and 75% in order). So did an earlier version, whose cases guided its changes. It ran at its own doses, on flat faces, and is fitted to no case, but wasn't built blind to any. Growth counted, self-limited or not, at any temperature that the paper tried, unless one foreign solid stayed favoured. The figures are rev-vdW-DF2's. Its new cases are too few for a pass. Of 6 processes that grew the metal, it grew it in 3, but all of those are just old cases with one more dose. In 6 that grew an oxide or a nitride, it grew no metal, but nothing else either. For 7 precursors, its temperatures of decomposition were a mean 219 K from the published ones (42% of the absolute temperature; +162 K with its sign), or 120 K (23%; +40 K) if their carbon can become graphite, against 85 K for guessing their median. Many of the published ones are only upper bounds, and one is disputed. On the old cases, which are no test of the changes, it grew the metal in 19 of the 24 that did (RPBE in 4, and rev-vdW-DF2 in 2 if every adsorbate crowds every other), and wrongly in 3 of the 11 that didn't. It was off by 78 K (16%; +58 K) in 18 lowest reported temperatures of growth, against 47 K for guessing, and by 267 K (50%; +255 K) in 8 of decomposition, or 126 K (24%; +37 K) with graphite, against 86 K. Temperatures outside 50 to 650 °C count as those ends, and without graphite 9 of the 15 precursors didn't decompose below 650 °C. Most of the processes that grew the metal burn the ligands of Ru, Rh or Ir, and none confirms the model's growth from a chloride, or of a silicide or an aluminide.", "Against the tabulated enthalpies of 26 whole reactions of 12 precursors (halides, carbonyls and RuO₄), for each molecule of precursor, the mean absolute error was 1.57 eV (47% of the mean size) in rev-vdW-DF2, 1.59 (47%) in r²SCAN+rVV10, 1.94 (57%) in optB88-vdW and 1.76 (52%) in RPBE. Every one was too far uphill in every method, so the methods' spread doesn't show this error. VASP repeated three of them in all but RPBE, and was a further 0.05 to 0.36 eV uphill (2% to 13% of the error). In rev-vdW-DF2, 93 differences between them of over 0.3 eV (5.1 on average) were 15% off, and 95% had the right sign. So rev-vdW-DF2 missed our pass mark (0.5 eV and 15%). For 3 that burn two precursors' ligands, the mean absolute error was 5.53 eV (8.9% of the mean size) in rev-vdW-DF2, 4.46 (7.1%) in r²SCAN+rVV10, 5.67 (9.1%) in optB88-vdW and 4.88 (7.8%) in RPBE. So rev-vdW-DF2 missed our pass mark (the same).", "Against 15 barriers of small molecules on Ru, Rh, Ir and NiAl, derived from measurements (three are those of functionals that match molecular beams, one of them RPBE), the mean absolute error was 0.41 eV (46% of the mean size) in rev-vdW-DF2, 0.50 (55%) in r²SCAN+rVV10, 0.35 (39%) in optB88-vdW and 0.16 (18%) in RPBE. On average rev-vdW-DF2 put the 7 from the gas 0.56 eV (77%) too low, the 5 splittings on the surface 0.29 eV (31%) too low and the 3 recombinations 0.28 eV (22%) too high. In rev-vdW-DF2, 29 differences between them of over 0.2 eV (0.87 on average) were 58% off, and 86% had the right sign. So rev-vdW-DF2 missed our pass mark (0.2 eV and 25%, with differences under 50% off and 85% right in sign). RPBE met it. Trends between faces are barely tested. No measured case had a halogen, a precursor or a large ligand, or was on Mo or a silicide.", "Against 9 binding energies of H, O and small molecules on Ru, Rh and Ir, derived from measurements, the mean absolute error was 0.33 eV (29% of the mean size) in rev-vdW-DF2, 0.49 (43%) in r²SCAN+rVV10, 0.33 (29%) in optB88-vdW and 0.29 (25%) in RPBE. In rev-vdW-DF2, all of them were too strong. RPBE's error is mostly that of NH₃ and two alkanes, which it binds too weakly or not at all. So rev-vdW-DF2 missed our pass mark (0.2 eV and 25%, with differences under 50% off and 85% right in sign). Trends between faces are barely tested. No measured case had a halogen, a precursor or a large ligand, or was on Mo or a compound."], "this_network": {"fragments": 56, "steps": {"with a saddle": 89}, "layers": 16}, "how_steps_are_given": "All are for the bare face, and count from reactants that lie apart, so crowding changes them. A rate is the constant times each reactant's coverage, and a landing's is for one site at its dose's pressure. The lists of fastest steps rank only scissions, chosen transfers and desorption, and not additions or most other reverse steps, which may be faster.", "cycle": {"simulation": "rev-vdW-DF2's at 400 °C", "outcome": "no growth of NbSi2, with solid SiC favoured", "route": "A closed route for one unit of film, which doesn't run at any useful rate. It's pieced together from the commonest steps in any of that simulation's cycles, with a preference for taking up a co-reactant and for ordinary by-products.", "net": {"reaction": "Nb(N(CH3)2)5(g) + 2 SiH4(g) → NbSi2(s) + 5 CH3NCH2(g) + 13/2 H2(g)", "electronic energy, and free energy at 200, 300 and 400 °C with each gas at 1 bar, in eV": {"rev-vdW-DF2": [4.53, -2.09, -3.27, -4.46], "r²SCAN+rVV10": [5.3, -1.32, -2.5, -3.69], "optB88-vdW": [5.11, -1.51, -2.69, -3.87], "RPBE": [3.14, -3.49, -4.66, -5.85]}, "by_other_methods": {"about": "Enthalpy at 298 K, partly from measurement. The gases and the solid's free atoms are in each method, in Gaussians, with rev-vdW-DF2's vibrations. It has no spin–orbit coupling, whose lowering of a heavy atom would put deposition further downhill. No rate or simulation uses it. Against the tabulated enthalpies of 12 reductions of gaseous halides and oxides by H₂, the mean absolute error was 0.46 eV (20% of the mean size) in ωB97M-V, 0.55 (23%) in ωB97M(2) and 0.35 (15%) in CCSD(T). So ωB97M-V missed our pass mark (0.5 eV and 15%). On the 26 reactions by which the slabs' methods were checked, the mean absolute error was 0.72 eV (21% of the mean size) in ωB97M-V, 0.85 (25%) in ωB97M(2) and 0.32 (9.4%) in CCSD(T). On the 3 that burn ligands, the mean absolute error was 1.68 eV (2.7% of the mean size) in ωB97M-V, 1.68 (2.7%) in ωB97M(2) and 0.32 (2.1%) in CCSD(T) (on the 1 that gave a value). No scored case had Rh or Ir.", "enthalpy_at_25_°C_eV": {"CCSD(T)": 3.25, "ωB97M-V": 3.1, "ωB97M(2)": 3.55}}}, "doses": [{"dose": "Nb(N(CH3)2)5", "sum": "Nb(N(CH3)2)5(g) + 2 Si* → NbSi2(s) + 5 CH3NCH2(g) + 5/2 H2(g)", "steps": [{"step": "Nb(N(CH3)2)5(g) → Nb(N(CH3)2)5*", "rev-vdW-DF2": [-0.97, 0.0, 3.7, 3.6, 3.6], "r²SCAN+rVV10": [-1.0, 0.0, 3.7, 3.6, 3.6], "optB88-vdW": [-1.18, 0.0, 3.7, 3.6, 3.6], "RPBE": [0.63, 0.63, -9.2, -7.8, -6.8]}, {"step": "Nb(N(CH3)2)5* → Nb(CH3NCH2)(N(CH3)2)4* + H*", "rev-vdW-DF2": [-0.88, 0.3, 11.5, 11.8, 12.1], "r²SCAN+rVV10": [-1.14, 0.23, 12.2, 12.5, 12.7], "optB88-vdW": [-0.7, 0.35, 10.9, 11.4, 11.8], "RPBE": [0.17, 0.17, 7.7, 7.9, 8.2], "bonds_at_the_saddle": "C–H 1.52 Å", "log10_prefactor": 14.5}, {"step": "Nb(CH3NCH2)(N(CH3)2)4* → Nb(N(CH3)2)4* + CH3NCH2*", "rev-vdW-DF2": [-1.29, 0.74, 5.3, 6.7, 7.6], "r²SCAN+rVV10": [-1.33, 0.64, 6.3, 7.5, 8.3], "optB88-vdW": [-1.24, 0.76, 5.1, 6.5, 7.5], "RPBE": [-1.2, 0.85, 4.1, 5.7, 6.8], "bonds_at_the_saddle": "Nb–C 2.70 Å", "log10_prefactor": 13.1}, {"step": "Nb(N(CH3)2)4* → Nb(N(CH3)2)3* + N(CH3)2*", "rev-vdW-DF2": [-2.06, 0.31, 9.6, 10.2, 10.6], "r²SCAN+rVV10": [-2.14, 0.35, 9.2, 9.9, 10.3], "optB88-vdW": [-1.91, 0.32, 9.5, 10.1, 10.6], "RPBE": [-2.11, 0.43, 8.4, 9.2, 9.7], "bonds_at_the_saddle": "Nb–N 2.94 Å", "log10_prefactor": 12.9}, {"step": "Nb(N(CH3)2)3* → Nb(N(CH3)2)2* + N(CH3)2*", "rev-vdW-DF2": [-0.46, 2.8, 4.6, 5.8], "r²SCAN+rVV10": [-0.51, 0.99, 3.0, 4.7, 6.0], "optB88-vdW": [-0.39, 0.99, 2.9, 4.7, 6.0], "RPBE": [-0.35, 1.14, 1.4, 3.4, 4.8], "bonds_at_the_saddle": "Nb–N 3.99 Å", "log10_prefactor": 13.5}, {"step": "Nb(N(CH3)2)2* → Nb(N(CH3)2)* + N(CH3)2*", "rev-vdW-DF2": [-0.22, 0.57, 8.5, 9.5, 10.2], "r²SCAN+rVV10": [-0.26, 0.65, 7.7, 8.9, 9.7], "optB88-vdW": [-0.18, 0.57, 8.5, 9.6, 10.3], "RPBE": [-0.34, 0.39, 10.4, 11.1, 11.6], "bonds_at_the_saddle": "Nb–N 3.94 Å", "log10_prefactor": 14.6}, {"step": "Nb(N(CH3)2)* → Nb(CH3NCH2)* + H*", "rev-vdW-DF2": [0.17, 1.0, 3.6, 5.2, 6.3], "r²SCAN+rVV10": [0.16, 1.12, 2.3, 4.1, 5.4], "optB88-vdW": [0.19, 1.06, 3.0, 4.7, 5.9], "RPBE": [0.34, 1.16, 1.9, 3.8, 5.1], "bonds_at_the_saddle": "C–H 1.77 Å", "log10_prefactor": 14.0}, {"step": "Nb(CH3NCH2)* → Nb* + CH3NCH2*", "rev-vdW-DF2": [0.29, 1.19, -0.4, 1.7, 3.2], "r²SCAN+rVV10": [0.09, 1.23, -0.9, 1.3, 2.9], "optB88-vdW": [0.29, 1.19, -0.4, 1.7, 3.2], "RPBE": [0.66, 1.71, -6.0, -2.9, -0.7], "bonds_at_the_saddle": "Nb–N 2.58 Å", "log10_prefactor": 12.1}, {"step": "N(CH3)2* → CH3NCH2* + H*", "times": "3", "rev-vdW-DF2": [0.27, 1.36, 0.0, 2.3, 3.9], "r²SCAN+rVV10": [0.28, 1.52, -1.8, 0.8, 2.6], "optB88-vdW": [0.28, 1.45, -1.0, 1.4, 3.1], "RPBE": [0.38, 1.46, -1.1, 1.4, 3.1], "bonds_at_the_saddle": "C–H 1.50 Å", "log10_prefactor": 14.2}, {"step": "CH3NCH2* → CH3NCH2(g)", "times": "5", "rev-vdW-DF2": [1.84, 1.84, -0.5, 2.7, 5.0], "r²SCAN+rVV10": [1.97, 1.97, -1.9, 1.6, 4.0], "optB88-vdW": [1.84, 1.84, -0.5, 2.7, 5.0], "RPBE": [0.87, 0.87, 9.8, 11.3, 12.3], "log10_prefactor": 18.9}, {"step": "2 H* → H2*", "times": "5/2", "note": "Its top is the highest of several saddles.", "rev-vdW-DF2": [0.68, 1.35, -0.7, 1.9, 3.7], "r²SCAN+rVV10": [0.78, 1.51, -2.5, 0.4, 2.5], "optB88-vdW": [0.68, 1.31, -0.3, 2.2, 4.0], "RPBE": [0.61, 1.27, 0.1, 2.6, 4.3], "bonds_at_the_saddle": "H–H 0.77 Å", "log10_prefactor": 13.7}, {"step": "H2* → H2(g)", "times": "5/2", "rev-vdW-DF2": [0.23, 0.23, 13.0, 13.1, 13.1], "r²SCAN+rVV10": [0.3, 0.3, 12.4, 12.8, 13.1], "optB88-vdW": [0.16, 0.16, 13.0, 13.1, 13.1], "RPBE": [0.02, 0.02, 13.0, 13.1, 13.1], "log10_prefactor": 15.1}, {"step": "Nb* → Nb(s)", "reaction_energy_eV": {"rev-vdW-DF2": -0.3, "r²SCAN+rVV10": 0.05, "optB88-vdW": -0.34, "RPBE": -0.16}}, {"step": "1/2 Nb(s) + Si* → 1/2 NbSi2(s)", "times": "2", "reaction_energy_eV": {"rev-vdW-DF2": -0.68, "r²SCAN+rVV10": -0.78, "optB88-vdW": -0.56, "RPBE": -0.66}}]}, {"dose": "SiH4", "sum": "2 SiH4(g) → 4 H2(g) + 2 Si*", "steps": [{"step": "SiH4(g) → SiH4*", "times": "2", "rev-vdW-DF2": [-0.85, 0.0, 5.2, 5.1, 5.1], "r²SCAN+rVV10": [-0.91, 0.0, 5.2, 5.1, 5.1], "optB88-vdW": [-0.69, 0.0, 5.2, 5.1, 5.1], "RPBE": [-0.22, 0.0, 4.1, 3.8, 3.6]}, {"step": "SiH4* → SiH3* + H*", "times": "2", "rev-vdW-DF2": [-0.51, 0.03, 13.0, 13.1, 13.1], "r²SCAN+rVV10": [-0.61, 0.04, 13.0, 13.1, 13.1], "optB88-vdW": [-0.59, 0.05, 13.0, 13.0, 13.1], "RPBE": [-0.5, 0.04, 13.0, 13.1, 13.1], "bonds_at_the_saddle": "Si–H 1.98 Å", "log10_prefactor": 13.3}, {"step": "SiH3* → SiH2* + H*", "times": "2", "rev-vdW-DF2": [-0.4, 0.15, 12.4, 12.5, 12.6], "r²SCAN+rVV10": [-0.42, 0.2, 11.9, 12.1, 12.3], "optB88-vdW": [-0.23, 0.34, 10.4, 10.9, 11.2], "RPBE": [-0.38, 0.17, 12.2, 12.3, 12.5], "bonds_at_the_saddle": "Si–H 2.27 Å", "log10_prefactor": 13.9}, {"step": "SiH2* → SiH* + H*", "times": "2", "rev-vdW-DF2": [-0.38, 0.03, 13.0, 13.1, 13.1], "r²SCAN+rVV10": [-0.47, 0.01, 13.0, 13.1, 13.1], "optB88-vdW": [-0.39, 0.04, 13.0, 13.1, 13.1], "RPBE": [-0.31, 0.08, 12.7, 12.8, 12.8], "bonds_at_the_saddle": "Si–H 1.97 Å", "log10_prefactor": 13.3}, {"step": "SiH* → Si* + H*", "times": "2", "rev-vdW-DF2": [0.01, 0.75, 6.1, 7.4, 8.3], "r²SCAN+rVV10": [0.0, 0.91, 4.4, 6.0, 7.1], "optB88-vdW": [-0.05, 0.79, 5.7, 7.1, 8.1], "RPBE": [0.01, 0.77, 5.9, 7.2, 8.2], "bonds_at_the_saddle": "Si–H 1.95 Å", "log10_prefactor": 14.0}, {"step": "2 H* → H2*", "times": "4", "values": "as above"}, {"step": "H2* → H2(g)", "times": "4", "values": "as above"}]}]}, "competing_reactions": {"fastest_steps_of_each_reactant_and_ligand": {"Nb(N(CH3)2)5*": [{"step": "Nb(N(CH3)2)5* → Nb(CH3NCH2)(N(CH3)2)4* + H*", "values": "as above"}, {"step": "Nb(N(CH3)2)5* → Nb(N(CH3)2)5(g)", "rev-vdW-DF2": [0.97, 0.97, 8.7, 10.4, 11.5], "r²SCAN+rVV10": [1.0, 1.0, 8.4, 10.1, 11.3], "optB88-vdW": [1.18, 1.18, 6.5, 8.5, 9.9], "RPBE": [-0.63, 0.0, 13.0, 13.1, 13.1], "log10_prefactor": 18.9}, {"step": "Nb(N(CH3)2)5* + H* → Nb(N(CH3)2)4* + HN(CH3)2*", "note": "Its top is the highest of several saddles.", "rev-vdW-DF2": [-1.81, 0.5, 7.2, 8.1, 8.8], "r²SCAN+rVV10": [-2.06, 0.45, 7.7, 8.6, 9.2], "optB88-vdW": [-1.61, 0.53, 6.9, 7.8, 8.5], "RPBE": [-1.13, 0.52, 7.0, 7.9, 8.6], "bonds_at_the_saddle": "Nb–N 2.19 Å, N–H 1.65 Å", "log10_prefactor": 12.5}], "SiH4*": [{"step": "SiH4* → SiH3* + H*", "values": "as above"}, {"step": "SiH4* → SiH4(g)", "rev-vdW-DF2": [0.85, 0.85, 7.3, 8.8, 9.9], "r²SCAN+rVV10": [0.91, 0.91, 6.7, 8.3, 9.4], "optB88-vdW": [0.69, 0.69, 9.1, 10.3, 11.1], "RPBE": [0.22, 0.22, 13.0, 13.1, 13.1], "log10_prefactor": 16.3}], "N(CH3)2*": [{"step": "N(CH3)2* → CH3NCH2* + H*", "values": "as above"}]}, "the_precursor_alone": {"gases_given_off_less_taken_up_per_nm2": {"H2(g)": 6.3, "HCN(g)": 1.1, "Nb(N(CH3)2)5(g)": -0.53, "CH3NCH2(g)": 0.15, "HN(CH3)2(g)": 0.028, "C2H2(g)": 0.0056}, "left_on_each_nm2": {"Si*": 2.0, "N*": 1.3, "CHC*": 1.3, "C2*": 0.61}, "one_of_its_routes": "3/7 NbSi2(s) + Nb(N(CH3)2)5(g) → 2/7 Nb5Si3(s) + 5 CH3NCH2(g) + 5/2 H2(g)", "steps": [{"step": "Nb(N(CH3)2)5(g) → Nb(N(CH3)2)5*", "values": "as above"}, {"step": "Nb(N(CH3)2)5* → Nb(CH3NCH2)(N(CH3)2)4* + H*", "values": "as above"}, {"step": "Nb(CH3NCH2)(N(CH3)2)4* → Nb(N(CH3)2)4* + CH3NCH2*", "values": "as above"}, {"step": "Nb(N(CH3)2)4* → Nb(N(CH3)2)3* + N(CH3)2*", "values": "as above"}, {"step": "Nb(N(CH3)2)3* → Nb(N(CH3)2)2* + N(CH3)2*", "values": "as above"}, {"step": "Nb(N(CH3)2)2* → Nb(N(CH3)2)* + N(CH3)2*", "values": "as above"}, {"step": "Nb(N(CH3)2)* → Nb* + N(CH3)2*", "rev-vdW-DF2": [0.18, 1.05, 0.4, 2.4, 3.8], "r²SCAN+rVV10": [-0.04, 1.16, -0.7, 1.5, 3.0], "optB88-vdW": [0.2, 1.05, 0.4, 2.4, 3.8], "RPBE": [0.62, 1.29, -2.1, 0.3, 2.0], "bonds_at_the_saddle": "Nb–N 3.98 Å", "log10_prefactor": 11.7}, {"step": "N(CH3)2* → CH3NCH2* + H*", "times": "4", "values": "as above"}, {"step": "CH3NCH2* → CH3NCH2(g)", "times": "5", "values": "as above"}, {"step": "2 H* → H2*", "times": "5/2", "values": "as above"}, {"step": "H2* → H2(g)", "times": "5/2", "values": "as above"}, {"step": "Nb* → Nb(s)", "values": "as above"}, {"step": "5/7 NbSi2(s) → 1/7 Nb5Si3(s) + Si*", "times": "2", "reaction_energy_eV": {"rev-vdW-DF2": 0.27, "r²SCAN+rVV10": 0.28, "optB88-vdW": 0.15, "RPBE": 0.23}}, {"step": "1/2 Nb(s) + Si* → 1/2 NbSi2(s)", "times": "2", "values": "as above"}]}, "by_thermodynamics": {"Nb(N(CH3)2)5": {"reaction": "17/4 NbSi2(s) + Nb(N(CH3)2)5(g) → 5/4 Si3N4(s) + 21/4 NbC(s) + 19/4 SiC(s) + 15 H2(g)", "electronic energy, and free energy at 200, 300 and 400 °C with each gas at 1 bar, in eV": {"rev-vdW-DF2": [-7.6, -18.1, -19.61, -21.15], "r²SCAN+rVV10": [-8.09, -18.6, -20.1, -21.64], "optB88-vdW": [-9.09, -19.6, -21.1, -22.64], "RPBE": [-3.12, -13.63, -15.13, -16.67]}}, "SiH4": {"reaction": "SiH4(g) → Si(s) + 2 H2(g)", "electronic energy, and free energy at 200, 300 and 400 °C with each gas at 1 bar, in eV": {"rev-vdW-DF2": [-0.24, -0.74, -0.84, -0.94], "r²SCAN+rVV10": [-0.18, -0.69, -0.78, -0.88], "optB88-vdW": [-0.2, -0.7, -0.8, -0.9], "RPBE": [0.0, -0.51, -0.6, -0.7]}}}, "decomposition_in_the_gas": {"method": "Single points in Gaussian bases in our DFT code, on PBE0-D3(BJ) structures, for the single steps that a search with the learned potential OrbMol-v2 found likeliest. Saddles have transition-state theory's rates, and bonds that break without one a ceiling, from rejoining at every collision. Surfaces, chains and routes of several steps aren't counted, and can be far faster. Against 5 measured rates of silanes' and aluminium alkyls' eliminations at high pressure, the rates were off by a mean factor of 18.1 in ωB97M-V, 19.8 in PBE0-D3(BJ) and 86.0 in r²SCAN-D4. So ωB97M-V missed our pass mark (tenfold, with differences under 50% off and 85% right in sign). No transition metal's rate was checked, nor the slowing at low pressure. These rates aren't in the simulation.", "Nb(N(CH3)2)5": {"fastest_at_400_°C": "Nb(N(CH3)2)5 → Nb(N(CH3)2)4 + N(CH3)2", "log10 of a ceiling on the calculated channels' forward rate per second at 200, 300 and 400 °C": {"ωB97M-V": [-1.1, 2.0, 4.5], "PBE0-D3(BJ)": [0.4, 2.9, 5.1], "r²SCAN-D4": [0.0, 2.4, 4.3], "ωB97M(2)": [-1.1, 1.4, 3.3]}}, "SiH4": {"fastest_at_400_°C": "SiH4 → SiH2 + H2", "doubts": ["This molecule is one of the check's. At 837 °C and high pressure, ωB97M-V's rate for single molecules is 7.4 times too slow."], "log10 of the calculated channels' forward rate per second at 200, 300 and 400 °C": {"ωB97M-V": [-13.9, -9.4, -6.3], "PBE0-D3(BJ)": [-14.8, -10.2, -6.9], "r²SCAN-D4": [-15.2, -10.5, -7.2], "ωB97M(2)": [-14.9, -10.2, -7.0], "CCSD(T)": [-14.4, -9.8, -6.7]}}}}, "simulated_growth": {"about": "Simulated every 25 °C. Growth is the metal's atoms a nm² in the last cycle, and counts from 0.15. That deposit may then still be changing, by tenfold or more. What one reactant deposits otherwise is named at about that share, and etching is a net loss of the metal. Such rates assume an endless supply of gas. Self-limited growth needn't be saturated, since the cycle may clear the residues that stop a reactant by itself. A window is where growth is self-limited, the metal's share of the deposit is within 9 at.% of the film's, the precursor doesn't go on depositing with its residues, and no foreign solid is named. One is named only if it's favoured at the end of every dose (in unlimited growth, of the precursor's), among the elements and the incomplete set of compounds, nearly all binary, that were calculated. The face also has to hold over one atom a nm² of each of its foreign elements, even if only in whole ligands, so a solid may be favoured within a window too. Of several, the one that gains most for each of its atoms is named, though another may be more stable. All four functionals put every checked deposition from a halide, a carbonyl or RuO4 too far uphill, by about half of its enthalpy's mean size, so a lack of growth, or etching, may be false even where they agree.", "doubt": "Any metal from the precursor by itself grows at this compound face's rates, though it would soon cover the face, so such growth may be false. The precursor's carbon has no sink in the model's main runs, so any that stays shuts the face, and limits the growth by assumption. A lack of deposition by the precursor alone, or a window's upper end, is therefore no sign that it's stable. In the other limit, if its carbon can also become graphite with no barrier, which may be too easy, the precursor alone first goes on depositing at 475 °C in rev-vdW-DF2. Near or below the simulated amounts of N* and Si*, DFT's layers rebuild the face or react, so their saturation is unsure, and a real face may go on reacting.", "rev-vdW-DF2": {"Nb in a cycle": [0, 0, 0, 0, 0.0086, 0.011, 0.034], "Si in a cycle": [0, 0, 0, 0, 0.017, 0.021, 0.068], "Nb from the precursor alone, with no sink for its carbon": [0.013, 0, 0, 0, 0.0066, 0.01, 0.029], "Nb from the precursor alone, if its residues can form solids, and its carbon graphite, with no barrier": [0.014, 0, 0.0096, 0, 0, 0.019, 0.055], "still_changing_in_the_last_cycle": "100 and 300 to 325 °C", "C left in broken ligands by its first dose": [11, 12, 11, 8.0, 5.1, 4.0, 3.8], "at_400_°C_where_the_cycles_give_no_growth": {"left_on_each_nm2": {"Si*": 16, "CHC*": 2.1, "C2*": 1.2}, "most_limiting_step": "C2H2* → C2H2(g), in the dose and purge of Nb(N(CH3)2)5. Its barrier on the bare face is 2.67 eV. Made ten times faster both ways, it raises the growth a few cycles later from 0.034 to 0.1, the most of 24 tried that pile up no residue."}}, "r²SCAN+rVV10": {"°C": [100, 150, 200, 250, 300, 350, 400], "Nb in a cycle": [0, 0, 0, 0.0051, 0.025, 0.036, 0.11], "Si in a cycle": [0.0066, 0, 0, 0.01, 0.05, 0.071, 0.22], "Nb from the precursor alone, with no sink for its carbon": [0, 0.017, 0, 0, 0.018, 0.02, 0.087], "the same if its residues can form solids": [0, 0.018, 0, 0, 0, 0.025, 0.15], "Nb from the precursor alone, if its residues can form solids, and its carbon graphite, with no barrier": [0, 0.018, 0, 0.012, 0.029, 0.095, 0.21], "still_changing_in_the_last_cycle": "125 and 300 to 325 °C", "earlier_cycles_that_did_grow_where_the_last_doesn't,_if_ten_or_more": {"400 °C": 10}, "C left in broken ligands by its first dose": [12, 13, 13, 13, 9.3, 4.9], "at_400_°C_where_the_cycles_give_no_growth": {"left_on_each_nm2": {"Si*": 16, "CHC*": 2.9, "C2*": 0.32}, "most_limiting_step": "CH3NCH2* → CH3NCH2(g), in the dose and purge of Nb(N(CH3)2)5. Its barrier on the bare face is 1.97 eV. Made ten times faster both ways, it raises the growth a few cycles later from 0.11 to 0.2, the most of 25 tried that pile up no residue."}}, "optB88-vdW": {"°C": [100, 150, 200, 250, 300, 350, 400], "Nb in a cycle": [0, 0, 0, 0, 0.02, 0.036, 0.13], "Si in a cycle": [0, 0, 0, 0.0075, 0.04, 0.071, 0.25], "Nb from the precursor alone, with no sink for its carbon": [0.014, 0, 0, 0, 0.013, 0.03, 0.11], "the same if its residues can form solids": [0.015, 0, 0, 0, 0.0064, 0.073, 0.19], "Nb from the precursor alone, if its residues can form solids, and its carbon graphite, with no barrier": [0.015, 0, 0.019, 0.0079, 0.02, 0.088, 0.21], "still_changing_in_the_last_cycle": "100 and 300 to 325 °C", "earlier_cycles_that_did_grow_where_the_last_doesn't,_if_ten_or_more": {"400 °C": 11}, "C left in broken ligands by its first dose": [12, 13, 12, 13, 8.8, 4.7, 3.9], "at_400_°C_where_the_cycles_give_no_growth": {"left_on_each_nm2": {"Si*": 16, "CHC*": 2.4, "C2*": 0.72}, "most_limiting_step": "CH3NCH2* → CH3NCH2(g), in the dose and purge of Nb(N(CH3)2)5. Its barrier on the bare face is 1.84 eV. Made ten times faster both ways, it raises the growth a few cycles later from 0.13 to 0.34, the most of 24 tried that pile up no residue."}}, "RPBE": {"°C": [100, 150, 200, 250, 300, 350, 400], "Nb in a cycle": [0, 0, 0, 0, 0, 0, 0], "Si in a cycle": [0, 0, 0, 0, 0, 0, 0], "Nb from the precursor alone, with no sink for its carbon": [0, 0, 0, 0, 0, 0, 0], "Nb from the precursor alone, if its residues can form solids, and its carbon graphite, with no barrier": [0, 0, 0, 0, 0, 0, 0], "C left in broken ligands by its first dose": [0, 0, 0, 0, 0, 0, 0], "at_400_°C_where_the_cycles_give_no_growth": {"left_on_each_nm2": {"Si*": 16}}}, "rev-vdW-DF2, if every adsorbate crowds every other": {"50 to 75 °C": "no growth of NbSi2, with solid Si3N4 favoured", "100 °C": "no growth of NbSi2, with solid SiC favoured", "125 to 200 °C": "no growth of NbSi2", "225 to 325 °C": "no growth of NbSi2, with solid Si3N4 favoured", "350 to 650 °C": "no growth of NbSi2"}}, "one_simulated_cycle": {"about": "Only the largest amounts are given.", "doses": [{"dose": "Nb(N(CH3)2)5", "gases_given_off_less_taken_up": {"CH3NCH2(g)": 0.13, "H2(g)": 0.098, "HCN(g)": 0.037, "Nb(N(CH3)2)5(g)": -0.034, "C2H2(g)": 0.011}, "left_after_its_purge": {"Si*": 16, "CHC*": 2.2, "C2*": 1.1}, "change_in_solids": {"NbSi2(s)": 0.034}}, {"dose": "SiH4", "gases_given_off_less_taken_up": {"H2(g)": 0.19, "SiH4(g)": -0.068, "C2H2(g)": 0.01, "HCN(g)": 0.0057}, "left_after_its_purge": {"Si*": 16, "CHC*": 2.1, "C2*": 1.2}, "change_in_solids": {}}]}, "simulated_window_up_to_400_°C": {"rev-vdW-DF2": "none", "r²SCAN+rVV10": "none", "optB88-vdW": "none", "RPBE": "none", "agreement": "No functional has one.", "rev-vdW-DF2, if every adsorbate crowds every other": "none"}}